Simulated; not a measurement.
{"material": "amorphous Ba₀.₇Si₀.₃O₁.₃ on 4H-SiC", "family": "amorphous insulators on GaN and silicon carbide", "design": {"channel": "4H-SiC", "host": "Ba", "guest": "Si", "share": 0.3, "nitrogen": 0}, "what": "one cell of amorphous Ba₀.₇Si₀.₃O₁.₃", "formula": "Ba30O56Si13", "method": "Quenched from the melt with the learned potential PET-MAD, which also gave the vibrations, and relaxed with its cell in r²SCAN (our DFT code). The gap with vibrations is from one snapshot, so its difference from the gap at rest is noisy. A gap is at Γ. It passes over one filled level for every 20 anions, and up to as many empty ones that are spread over fewer than ten atoms. Our DFT code is version 0.2.0, and VASP is version 6.6.1, in our patched build r10. PET-MAD gives forces in two ways, as the gradient of its energy and by a quicker direct prediction, which needn't agree with it. This cell was quenched with the gradient, and the glasses in the method's own check against measurements with the direct forces. The optical permittivity is from r²SCAN in VASP.", "check_against_measurements": {"summary": "Barriers for holes were compared with 18 photoemission values from three groups, mostly of simple oxides on GaN. A change of insulator within one group's values was 0.63 eV off, against 1.03 eV for predicting no change, but among the metal oxides alone it was hardly better than predicting no change. Barriers for electrons failed the same check (1.6 eV off, no better than no change), and oxynitrides, the interface's own dipole and the other properties are unchecked.", "properties": {"barrier for holes": {"bar": "missed, with an error in a change of 0.63 eV, where 0.5 was allowed and predicting no change gives 1.03", "least_change_taken_as_resolved": "0.65 eV"}}, "failed": {"barrier for electrons": "an error in a change of 1.63 eV, against a bar of 0.50 and 1.60 for predicting no change"}}, "known_limit": "Against 12 measured cases on GaN and SiC, ten of this method's conduction edges were within about 0.8 eV, as often high as low. MgO's was about 3 eV too low, and that of an oxide of Al and Ti 1.5 eV too high. So a change in the barrier for electrons between insulators was no better than predicting none.", "caveats": ["By our own rule, a cell is partly crystallised if its cations' strongest Bragg peak is over half a perfect crystal's. Glassy ones have 0.15 to 0.4 of it, and some lie between.", "The hybrid's gaps of these glasses can miss those of real films by about 2 eV either way. Silica's is 9.9 eV against a measured 8.9 (Afanas'ev and Stesmans, 2000), and MgO's barriers on GaN are 2.3 eV for holes and 0.1 for electrons, against a measured 1.2 and 2.8 (Supardan and colleagues, 2019)."], "quench_ps": 13.8, "partly_crystallised": false, "density_g_cm3": 4.565, "optical_permittivity_zz": 2.986, "gap_ev": {"r2scan": 3.136, "hse06": 4.019, "dielectric_dependent_pbe0": 5.438, "dielectric_dependent_pbe0_with_vibrations": 5.187}, "cations": {"Ba": {"anions_around": 5.7, "median_bond_angstrom": 2.714}, "Si": {"anions_around": 4.0, "median_bond_angstrom": 1.639}}, "largest_force_left_ev_angstrom": 0.065, "structure_from_learned_potential": {"lattice_angstrom": [[12.53, 0.0, 0.0], [0.0, 12.53, 0.0], [0.0, 0.0, 12.53]], "sites_fractional": [["O", 0.0982, 0.9611, 0.1188], ["Ba", 0.2548, 0.8373, 0.0791], ["Ba", 0.8184, 0.0995, 0.7985], ["O", 0.9078, 0.2651, 0.5377], ["O", 0.3953, 0.4942, 0.2106], ["Si", 0.4572, 0.0612, 0.0554], ["O", 0.833, 0.0296, 0.3164], ["Ba", 0.5874, 0.8948, 0.5029], ["Si", 0.1485, 0.8728, 0.8289], ["O", 0.9434, 0.5231, 0.8997], ["Ba", 0.7926, 0.6797, 0.5539], ["O", 0.472, 0.7075, 0.746], ["O", 0.9706, 0.8865, 0.4013], ["O", 0.4649, 0.5345, 0.6325], ["O", 0.8869, 0.7673, 0.7082], ["Ba", 0.398, 0.3165, 0.0773], ["O", 0.7409, 0.9316, 0.0597], ["O", 0.1074, 0.7814, 0.9147], ["Ba", 0.0526, 0.0559, 0.2897], ["O", 0.2705, 0.8644, 0.2907], ["O", 0.4353, 0.2068, 0.6541], ["Ba", 0.2626, 0.1084, 0.7426], ["O", 0.4818, 0.8712, 0.3339], ["O", 0.91, 0.1131, 0.979], ["Ba", 0.3746, 0.0865, 0.3146], ["O", 0.5803, 0.6957, 0.5585], ["O", 0.166, 0.8176, 0.7104], ["O", 0.1257, 0.6062, 0.5435], ["Ba", 0.5467, 0.2378, 0.84], ["Si", 0.5173, 0.1157, 0.6088], ["Ba", 0.8413, 0.6192, 0.2477], ["Si", 0.2238, 0.3636, 0.8696], ["O", 0.6586, 0.5942, 0.3032], ["O", 0.0435, 0.4246, 0.4733], ["O", 0.6553, 0.598, 0.7305], ["O", 0.4128, 0.1175, 0.9454], ["O", 0.3487, 0.728, 0.4307], ["Ba", 0.76, 0.4543, 0.8455], ["O", 0.7719, 0.8195, 0.3452], ["O", 0.2763, 0.2875, 0.4377], ["O", 0.1495, 0.2577, 0.8474], ["Ba", 0.012, 0.3466, 0.6992], ["Ba", 0.4999, 0.5695, 0.4], ["O", 0.2072, 0.3952, 0.9955], ["Si", 0.8434, 0.92, 0.3883], ["Ba", 0.9742, 0.3002, 0.9756], ["Ba", 0.1243, 0.7381, 0.3662], ["O", 0.4677, 0.0002, 0.6496], ["Ba", 0.953, 0.923, 0.9999], ["Si", 0.1846, 0.2048, 0.4777], ["O", 0.0728, 0.2392, 0.4055], ["Ba", 0.1897, 0.3828, 0.2713], ["O", 0.9725, 0.2387, 0.1809], ["O", 0.8941, 0.3448, 0.3445], ["Ba", 0.3296, 0.3727, 0.6194], ["Si", 0.9167, 0.3509, 0.2127], ["O", 0.2031, 0.0828, 0.4441], ["O", 0.935, 0.5332, 0.6142], ["O", 0.1933, 0.4627, 0.7887], ["O", 0.2596, 0.9263, 0.8723], ["Ba", 0.6286, 0.7997, 0.1867], ["Ba", 0.7576, 0.7274, 0.8739], ["O", 0.6664, 0.9055, 0.8611], ["Ba", 0.7432, 0.1575, 0.4751], ["O", 0.5358, 0.9567, 0.0193], ["Ba", 0.6346, 0.4856, 0.1245], ["O", 0.5347, 0.1087, 0.4792], ["Ba", 0.7728, 0.1384, 0.1311], ["Ba", 0.986, 0.9116, 0.6214], ["Si", 0.3378, 0.6049, 0.1727], ["Ba", 0.2981, 0.6951, 0.6186], ["Ba", 0.4267, 0.5382, 0.8797], ["Ba", 0.4601, 0.8986, 0.8198], ["O", 0.2637, 0.2206, 0.1872], ["O", 0.4074, 0.707, 0.2298], ["O", 0.8505, 0.2876, 0.8082], ["Si", 0.0134, 0.5477, 0.5125], ["Ba", 0.192, 0.1169, 0.0329], ["O", 0.9552, 0.6148, 0.4191], ["O", 0.3498, 0.3362, 0.8466], ["Ba", 0.039, 0.6375, 0.7618], ["O", 0.7978, 0.9521, 0.5095], ["O", 0.9932, 0.4526, 0.1841], ["O", 0.5184, 0.1454, 0.1319], ["O", 0.6363, 0.1372, 0.6615], ["Ba", 0.0985, 0.563, 0.0284], ["Si", 0.9742, 0.3169, 0.4431], ["O", 0.6715, 0.1005, 0.9436], ["O", 0.8014, 0.3631, 0.1544], ["O", 0.163, 0.2256, 0.6039], ["Si", 0.5469, 0.6323, 0.6675], ["O", 0.3424, 0.6257, 0.0451], ["O", 0.2138, 0.6141, 0.2134], ["Si", 0.3753, 0.7993, 0.3248], ["Si", 0.6593, 0.9749, 0.9696], ["O", 0.0602, 0.9686, 0.8127], ["O", 0.3578, 0.0056, 0.115], ["O", 0.7187, 0.6526, 0.0631], ["O", 0.5699, 0.418, 0.9423]]}, "structure_after_r2scan": {"lattice_angstrom": [[12.208, 0.161, -0.066], [0.161, 12.586, 0.086], [-0.066, 0.086, 12.742]], "sites_fractional": [["O", 0.0987, 0.9575, 0.1172], ["Ba", 0.2595, 0.8351, 0.0766], ["Ba", 0.8221, 0.101, 0.7995], ["O", 0.8987, 0.2741, 0.5305], ["O", 0.3961, 0.4933, 0.2202], ["Si", 0.4607, 0.0608, 0.0561], ["O", 0.8303, 0.0319, 0.3167], ["Ba", 0.5881, 0.8922, 0.5008], ["Si", 0.1517, 0.8718, 0.8273], ["O", 0.9273, 0.5584, 0.9037], ["Ba", 0.7934, 0.6697, 0.5575], ["O", 0.4791, 0.6996, 0.7588], ["O", 0.9733, 0.8875, 0.4013], ["O", 0.4642, 0.5313, 0.6432], ["O", 0.8885, 0.7637, 0.6999], ["Ba", 0.4015, 0.315, 0.0758], ["O", 0.7474, 0.9424, 0.0675], ["O", 0.1119, 0.7821, 0.9137], ["Ba", 0.0546, 0.0523, 0.2876], ["O", 0.2656, 0.8666, 0.285], ["O", 0.4316, 0.2048, 0.6529], ["Ba", 0.2629, 0.1068, 0.7426], ["O", 0.481, 0.8713, 0.3312], ["O", 0.9195, 0.1149, 0.9798], ["Ba", 0.3759, 0.0836, 0.3124], ["O", 0.5706, 0.6949, 0.5671], ["O", 0.1704, 0.8151, 0.7125], ["O", 0.1443, 0.5952, 0.5388], ["Ba", 0.5443, 0.2411, 0.8346], ["Si", 0.5166, 0.1125, 0.6105], ["Ba", 0.8416, 0.62, 0.2546], ["Si", 0.2182, 0.3598, 0.8646], ["O", 0.6594, 0.59, 0.3114], ["O", 0.0476, 0.4213, 0.4688], ["O", 0.6668, 0.5894, 0.7268], ["O", 0.4127, 0.1266, 0.953], ["O", 0.3481, 0.7295, 0.4251], ["Ba", 0.7528, 0.4547, 0.8635], ["O", 0.7693, 0.8235, 0.3471], ["O", 0.2746, 0.2835, 0.4365], ["O", 0.1447, 0.2538, 0.8481], ["Ba", 0.0043, 0.3399, 0.6935], ["Ba", 0.4991, 0.5682, 0.407], ["O", 0.2053, 0.3969, 0.9868], ["Si", 0.8424, 0.922, 0.3882], ["Ba", 0.9747, 0.2973, 0.9776], ["Ba", 0.1249, 0.7368, 0.3636], ["O", 0.4692, 0.9977, 0.653], ["Ba", 0.9536, 0.9227, 0.9966], ["Si", 0.183, 0.2005, 0.4755], ["O", 0.067, 0.2353, 0.4034], ["Ba", 0.187, 0.3795, 0.271], ["O", 0.9702, 0.2428, 0.1817], ["O", 0.8905, 0.3548, 0.339], ["Ba", 0.3193, 0.3754, 0.6153], ["Si", 0.9104, 0.3554, 0.2089], ["O", 0.205, 0.0797, 0.4418], ["O", 0.9498, 0.5307, 0.6144], ["O", 0.1797, 0.4556, 0.7823], ["O", 0.2649, 0.9249, 0.8697], ["Ba", 0.6291, 0.8128, 0.1858], ["Ba", 0.7693, 0.7195, 0.8767], ["O", 0.686, 0.9096, 0.8674], ["Ba", 0.7391, 0.1568, 0.4732], ["O", 0.5401, 0.9577, 0.0137], ["Ba", 0.6214, 0.5022, 0.128], ["O", 0.5322, 0.1041, 0.4829], ["Ba", 0.7695, 0.1426, 0.1334], ["Ba", 0.9849, 0.9098, 0.6187], ["Si", 0.337, 0.603, 0.1763], ["Ba", 0.3082, 0.7033, 0.614], ["Ba", 0.4096, 0.5363, 0.8777], ["Ba", 0.4719, 0.8928, 0.8201], ["O", 0.2638, 0.2206, 0.1839], ["O", 0.4054, 0.707, 0.2286], ["O", 0.8469, 0.2918, 0.8136], ["Si", 0.0259, 0.5441, 0.5121], ["Ba", 0.1913, 0.1148, 0.0331], ["O", 0.9615, 0.6155, 0.4236], ["O", 0.3467, 0.3334, 0.8386], ["Ba", 0.0464, 0.6369, 0.7606], ["O", 0.7972, 0.9547, 0.5069], ["O", 0.9871, 0.4556, 0.1782], ["O", 0.5266, 0.1367, 0.1357], ["O", 0.6387, 0.135, 0.6614], ["Ba", 0.0914, 0.5667, 0.0306], ["Si", 0.9703, 0.3203, 0.4379], ["O", 0.6735, 0.1048, 0.9426], ["O", 0.7917, 0.3665, 0.1503], ["O", 0.1588, 0.2195, 0.5993], ["Si", 0.5496, 0.6262, 0.6749], ["O", 0.3456, 0.6189, 0.0502], ["O", 0.2086, 0.6147, 0.2109], ["Si", 0.3737, 0.8002, 0.3205], ["Si", 0.6676, 0.9796, 0.9713], ["O", 0.0584, 0.9671, 0.8081], ["O", 0.3612, 0.0032, 0.1139], ["O", 0.7147, 0.6636, 0.0711], ["O", 0.56, 0.4198, 0.948]]}, "run_times": ["r²SCAN and HSE06 on the channel's crystal in our DFT code (8 atoms): 8 s on 16 vCPUs (Intel Xeon).", "melt and quench of the insulator on the channel with PET-MAD, 10 runs (272 atoms): 1,048 to 2,804 s each on 16 vCPUs (AMD EPYC, Intel Xeon).", "r²SCAN relaxation of the stack in our DFT code, 10 runs (368 atoms): 197 to 683 s each on 16 vCPUs (AMD EPYC, Intel Xeon).", "melt, quench and vibrations of the glass with PET-MAD, on its energy's gradient, 6 runs (99 atoms): 2,307 to 2,384 s each on 4 vCPUs (AMD EPYC).", "r²SCAN relaxation of the glass in our DFT code, 6 runs (99 atoms): 312 to 869 s each on 16 vCPUs (AMD EPYC, Intel Xeon).", "levels of the glass in our DFT code, once with HSE06 and twice with dielectric-dependent PBE0, 6 runs (99 atoms): 325 to 898 s each on 16 vCPUs (AMD EPYC, Intel Xeon)."]}